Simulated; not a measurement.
{"material": "amorphous SiO₂/largely crystalline HfO₂ with an oxide layer of 50% Dy and 50% Y", "family": "dipole layers between amorphous silica and largely crystalline hafnia", "design": {"dopant": "Dy", "codopant": "Y", "share": 50}, "added_cations_1e14_per_cm2": {"Dy": 3.63, "Y": 3.63}, "method": "Learned potentials made this structure. NEP89 quenched the two films, and PET-MAD relaxed them, and then, with every mass set to 25 u, melted the middle of the stack at 5000 K, held it at 3200 K for 4.5 ps, cooled it to 1400 K in 9 ps and then to 100 K, and relaxed it. r²SCAN in our DFT code at 500 eV (PAW, Γ point, dipole correction) then relaxed it for up to 12 steps, towards 0.12 eV/Å. Atoms tagged 0 stayed where the potentials put them, and those tagged 2 moved as one body. The undoped stacks' and crystalline oxides' values were calculated beforehand in our DFT code, with the same PAW files. A threshold shift is the vacuum step of a blank, which is the same stack with a layer of HfO₂, less this stack's. The learned potential is poor for open 4f shells, so it melted Y in place of Dy, and only the DFT relaxation tells the two apart. There Dy is trivalent, with its 4f electrons held in the core, so their levels are left out of the gap.", "check_against_measurements": "This method missed its check: for six elements, differences between mean shifts were 0.32 V off, where 0.25 was allowed and predicting no change gives 0.44. That supports a large change's direction, and not its size. The other quantities are unchecked. Measured with Dy alone, in other stacks: about −0.25 V from a 1 nm cap, of which an unknown share reached the interface (Van Elshocht et al., Journal of Vacuum Science and Technology B 27, 209, 2009). Measured with Y alone, in other stacks: −0.14 V for 0.1 nm of its oxide, and −0.22 V for 0.7 nm (Zheng et al., IEEE Transactions on Electron Devices, 2022).", "limits": "There is no silicon channel, gate metal or fixed charge, and the layer was put at the interface by hand. The potentials have no explicit long-range electrostatics. PET-MAD's energies favour large dipoles more than r²SCAN's do, so it probably exaggerates differences between layers. The slab's free faces can set its gap. The melt's height is fixed by an assumed volume for each oxide, which the added thickness mostly repeats.", "note": "This is one small glass. Its step scatters from glass to glass by 0.6 to 1.2 V, depending on the layer, so only the mean of many is a prediction. A state's shares are as our DFT code divides it among the atoms, and another division would give other shares.", "caution": "Some of these results are doubtful; see the notes after them.", "zero_of_the_shifts": "The blank only adds HfO₂ to HfO₂, which should shift nothing, yet its vacuum step lies 0.26 ± 0.05 V from that of the stack with no layer, for an unknown cause. So the zero of these shifts is unsure by about that much, and those from the blank were mostly more negative than the measured ones.", "threshold_shift_of_all_cells_V": {"mean": -0.301, "standard_error": 0.07, "cells": 128, "mean_from_the_stack_with_no_layer": -0.036}, "r2SCAN": {"vacuum_step_hafnia_less_silica_eV": -3.129, "slab_gap_eV": 3.056, "highest_filled_state_shares": {"O": 0.94, "Si": 0.03, "Hf": 0.0, "Y": 0.01, "Dy": 0.01}, "lowest_empty_state_shares": {"O": 0.4, "Si": 0.0, "Hf": 0.6, "Y": 0.0, "Dy": 0.0}, "threshold_shift_V": 2.102, "largest_force_left_eV_per_angstrom": 0.094, "dopants": {"Dy": {"effective_coordination_number": 5.61, "oxygen_bond_angstrom": 2.274, "share_of_its_oxygens_on_Si": 0.3, "share_of_its_oxygens_on_Hf": 0.78}, "Y": {"effective_coordination_number": 4.8, "oxygen_bond_angstrom": 2.232, "share_of_its_oxygens_on_Si": 0.47, "share_of_its_oxygens_on_Hf": 0.53}}, "Si_O_Si_bridges": 41, "oxygens_on_one_Si": 14, "O_O_bonds": 0}, "structure_from_the_learned_potentials": {"cell_angstrom": [10.5, 10.5, 29.0], "elements": "O Si O Si O O O O O O Si O Si O O O O Si O Si O O O Si O O Si O O O O Si Si Si O O Si O Si O O O O O O O Si Si Si O Si O Si Si O Si O O O O Si O Si Si O O O O O O Si O O Hf O O O O O O O Hf O O Hf O O Hf Hf Hf Hf O O O O O Hf O O O O O Hf O Hf Hf Hf O Hf O Hf Hf O O O Hf O Hf Hf O O O O Hf O O O O O O Hf O O Hf O O Hf O O Hf Hf O O O O O Y Dy O Y Dy Dy O O O O Dy O O O Y Y O O", "tags": "10001100010110110101101110011001111100011100111000100111100001000000010011211212221112221112221121211221212112211211211221221222211222112112221111111111111111111111", "positions_angstrom": [[6.858, 9.062, 11.893], [8.499, 0.38, 6.424], [6.005, 5.307, 8.017], [9.253, 5.872, 6.96], [7.793, 1.705, 11.868], [6.86, 3.463, 9.971], [2.183, 1.842, 8.205], [8.112, 10.235, 7.868], [0.698, 2.908, 6.285], [5.379, 7.076, 11.042], [9.8, 2.844, 7.132], [1.247, 3.359, 10.029], [0.941, 1.854, 9.343], [5.594, 0.103, 7.398], [0.407, 3.315, 15.313], [1.373, 1.105, 15.897], [1.512, 9.627, 7.874], [6.645, 8.032, 10.628], [10.091, 1.973, 8.468], [9.377, 6.866, 9.84], [4.338, 4.066, 9.665], [7.318, 10.379, 5.412], [6.432, 0.938, 9.77], [4.784, 6.598, 12.482], [6.42, 8.896, 9.285], [7.854, 5.862, 6.127], [1.434, 7.113, 6.11], [1.723, 9.381, 11.874], [2.974, 8.672, 9.785], [1.994, 0.681, 5.845], [9.397, 4.352, 7.498], [0.361, 8.539, 11.849], [3.049, 9.786, 11.021], [5.618, 9.255, 12.939], [10.091, 3.411, 12.12], [7.928, 7.055, 10.526], [5.011, 2.874, 6.21], [5.503, 6.865, 5.909], [4.252, 7.87, 5.917], [10.092, 5.477, 10.308], [1.734, 4.907, 11.898], [0.557, 7.152, 12.692], [9.069, 6.907, 8.223], [4.816, 9.271, 5.201], [10.311, 8.108, 10.371], [4.722, 0.009, 20.162], [1.916, 2.61, 15.405], [2.5, 8.381, 8.266], [2.096, 2.129, 6.601], [8.59, 2.023, 6.402], [1.803, 6.132, 13.017], [5.71, 4.23, 5.628], [5.738, 3.947, 8.893], [0.396, 4.308, 11.107], [5.318, 2.389, 11.922], [6.605, 2.117, 10.91], [0.477, 0.924, 10.546], [1.685, 7.072, 7.73], [0.053, 6.23, 5.992], [9.991, 10.393, 6.118], [1.025, 9.971, 6.344], [3.196, 6.856, 12.648], [6.66, 10.376, 8.58], [6.28, 5.552, 6.416], [3.852, 8.416, 7.384], [5.303, 1.534, 5.328], [3.381, 3.003, 6.176], [5.571, 2.79, 7.754], [1.128, 8.597, 5.515], [4.289, 9.504, 12.061], [5.718, 0.02, 5.775], [2.946, 6.941, 5.424], [10.345, 5.661, 17.844], [8.26, 4.047, 17.774], [6.522, 9.203, 21.979], [1.264, 5.632, 20.002], [0.253, 8.395, 15.843], [6.519, 3.956, 21.98], [2.589, 3.295, 16.774], [8.272, 3.63, 23.791], [8.272, 8.882, 23.792], [4.77, 5.071, 22.274], [4.784, 2.434, 19.015], [3.235, 0.134, 17.948], [9.888, 6.642, 19.566], [10.02, 9.205, 21.975], [1.278, 1.188, 23.739], [8.27, 10.319, 22.266], [9.294, 9.09, 14.728], [3.244, 6.545, 19.664], [6.416, 1.36, 19.661], [10.024, 1.23, 21.784], [4.772, 1.188, 23.738], [3.018, 3.958, 21.981], [9.895, 0.368, 17.758], [8.478, 7.324, 14.56], [4.772, 10.318, 22.266], [5.131, 4.948, 15.706], [1.269, 3.628, 23.799], [7.894, 2.61, 19.332], [10.16, 3.1, 17.915], [6.521, 6.481, 21.789], [3.02, 7.734, 23.37], [8.37, 5.276, 20.042], [3.02, 2.481, 23.366], [9.887, 1.768, 16.163], [10.021, 2.484, 23.367], [7.877, 7.553, 18.992], [3.057, 1.253, 19.63], [1.266, 8.881, 23.793], [1.271, 5.069, 22.273], [1.397, 4.251, 18.257], [7.993, 2.473, 16.549], [3.023, 1.234, 21.778], [8.239, 0.029, 20.08], [4.64, 9.148, 18.289], [4.767, 3.628, 23.794], [6.475, 6.193, 19.683], [4.671, 3.834, 17.275], [10.024, 3.953, 21.98], [8.264, 1.191, 23.736], [1.683, 2.792, 19.549], [1.277, 6.441, 23.742], [1.27, 10.321, 22.265], [8.049, 9.372, 16.376], [3.025, 6.484, 21.786], [3.019, 9.209, 21.984], [10.02, 6.48, 21.789], [8.273, 6.44, 23.744], [3.208, 5.213, 18.171], [8.422, 9.4, 18.354], [6.519, 1.231, 21.78], [4.772, 8.878, 23.792], [6.522, 7.732, 23.371], [9.835, 9.444, 12.747], [2.887, 2.748, 14.132], [10.021, 7.736, 23.368], [6.343, 4.815, 18.186], [10.243, 8.452, 18.856], [6.519, 2.483, 23.364], [8.273, 5.07, 22.271], [4.771, 6.438, 23.748], [5.402, 8.202, 16.793], [5.048, 7.669, 19.618], [5.228, 2.315, 16.065], [2.776, 8.099, 18.477], [10.141, 6.111, 15.491], [6.463, 6.74, 15.545], [1.535, 5.706, 14.527], [6.686, 0.656, 15.897], [1.289, 9.547, 17.588], [9.741, 1.283, 12.269], [6.441, 10.49, 18.128], [5.946, 10.263, 14.126], [3.144, 0.827, 10.617], [5.15, 5.111, 12.89], [10.048, 1.617, 19.626], [5.465, 7.683, 13.596], [9.061, 0.717, 14.679], [8.178, 5.317, 16.261], [3.347, 2.926, 11.047], [4.985, 3.332, 14.042], [4.75, 5.248, 20.254], [1.341, 0.162, 20.018]]}, "structure_after_r2SCAN": {"cell_angstrom": [10.5, 10.5, 29.0], "elements": "O Si O Si O O O O O O Si O Si O O O O Si O Si O O O Si O O Si O O O O Si Si Si O O Si O Si O O O O O O O Si Si Si O Si O Si Si O Si O O O O Si O Si Si O O O O O O Si O O Hf O O O O O O O Hf O O Hf O O Hf Hf Hf Hf O O O O O Hf O O O O O Hf O Hf Hf Hf O Hf O Hf Hf O O O Hf O Hf Hf O O O O Hf O O O O O O Hf O O Hf O O Hf O O Hf Hf O O O O O Y Dy O Y Dy Dy O O O O Dy O O O Y Y O O", "tags": "10001100010110110101101110011001111100011100111000100111100001000000010011211212221112221112221121211221212112211211211221221222211222112112221111111111111111111111", "positions_angstrom": [[7.028, 9.154, 11.799], [8.499, 0.38, 6.424], [6.005, 5.307, 8.017], [9.253, 5.872, 6.96], [7.831, 1.796, 11.876], [6.942, 3.478, 9.896], [2.183, 1.842, 8.205], [8.112, 10.235, 7.868], [0.698, 2.908, 6.285], [5.674, 7.027, 10.977], [9.8, 2.844, 7.132], [1.271, 3.292, 9.997], [0.953, 1.807, 9.301], [5.594, 0.103, 7.398], [0.799, 3.121, 15.015], [1.777, 0.892, 15.51], [1.512, 9.627, 7.874], [6.857, 8.076, 10.573], [10.091, 1.973, 8.468], [9.551, 6.84, 9.788], [4.388, 4.082, 9.74], [7.318, 10.379, 5.412], [6.487, 0.929, 9.779], [5.19, 6.58, 12.444], [6.472, 8.88, 9.244], [7.854, 5.862, 6.127], [1.434, 7.113, 6.11], [1.904, 9.393, 11.88], [3.026, 8.636, 9.77], [1.994, 0.681, 5.845], [9.397, 4.352, 7.498], [0.618, 8.458, 11.708], [3.177, 9.784, 10.943], [5.766, 9.342, 12.807], [10.193, 3.332, 12.11], [8.208, 7.205, 10.582], [5.011, 2.874, 6.21], [5.503, 6.865, 5.909], [4.252, 7.87, 5.917], [10.136, 5.405, 10.291], [1.837, 4.819, 11.798], [0.915, 7.12, 12.626], [9.069, 6.907, 8.223], [4.816, 9.271, 5.201], [10.667, 7.964, 10.226], [5.135, -0.248, 19.823], [2.309, 2.417, 15.081], [2.5, 8.381, 8.266], [2.096, 2.129, 6.601], [8.59, 2.023, 6.402], [2.109, 6.014, 12.892], [5.71, 4.23, 5.628], [5.738, 3.947, 8.893], [0.457, 4.242, 11.068], [5.386, 2.449, 11.804], [6.685, 2.154, 10.838], [0.543, 0.828, 10.483], [1.685, 7.072, 7.73], [0.053, 6.23, 5.992], [9.991, 10.393, 6.118], [1.025, 9.971, 6.344], [3.584, 6.52, 12.501], [6.66, 10.376, 8.58], [6.28, 5.552, 6.416], [3.852, 8.416, 7.384], [5.303, 1.534, 5.328], [3.381, 3.003, 6.176], [5.571, 2.79, 7.754], [1.128, 8.597, 5.515], [4.445, 9.498, 11.923], [5.718, 0.02, 5.775], [2.946, 6.941, 5.424], [10.626, 5.358, 17.534], [8.698, 3.864, 17.464], [6.946, 8.958, 21.622], [1.658, 5.392, 19.653], [0.569, 8.178, 15.57], [6.944, 3.711, 21.623], [2.977, 3.036, 16.484], [8.697, 3.385, 23.434], [8.696, 8.637, 23.435], [5.194, 4.826, 21.917], [5.195, 2.187, 18.762], [3.654, -0.096, 17.586], [10.281, 6.414, 19.23], [10.445, 8.959, 21.619], [1.703, 0.943, 23.382], [8.695, 10.074, 21.909], [9.607, 8.854, 14.46], [3.644, 6.323, 19.317], [6.845, 1.118, 19.324], [10.448, 0.985, 21.428], [5.197, 0.943, 23.381], [3.442, 3.712, 21.624], [10.302, 0.114, 17.408], [8.806, 7.101, 14.253], [5.197, 10.073, 21.91], [5.387, 4.775, 15.562], [1.693, 3.383, 23.442], [8.331, 2.344, 18.987], [10.582, 2.826, 17.6], [6.946, 6.236, 21.432], [3.445, 7.489, 23.014], [8.773, 5.038, 19.722], [3.445, 2.236, 23.009], [10.302, 1.562, 15.856], [10.446, 2.239, 23.01], [8.314, 7.303, 18.655], [3.479, 0.992, 19.269], [1.691, 8.636, 23.436], [1.695, 4.824, 21.916], [1.777, 3.997, 17.929], [8.43, 2.296, 16.238], [3.448, 0.989, 21.422], [8.666, -0.235, 19.738], [5.056, 8.894, 17.933], [5.191, 3.383, 23.438], [6.882, 5.968, 19.328], [5.044, 3.622, 17.07], [10.448, 3.708, 21.623], [8.688, 0.946, 23.379], [2.099, 2.54, 19.209], [1.702, 6.196, 23.386], [1.694, 10.075, 21.908], [8.372, 9.158, 16.057], [3.45, 6.239, 21.429], [3.444, 8.964, 21.627], [10.445, 6.235, 21.432], [8.697, 6.195, 23.387], [3.566, 4.988, 17.86], [8.83, 9.148, 17.998], [6.944, 0.986, 21.423], [5.197, 8.633, 23.435], [6.946, 7.487, 23.014], [9.961, 9.289, 12.488], [3.27, 2.666, 13.812], [10.446, 7.491, 23.011], [6.776, 4.541, 17.906], [10.662, 8.204, 18.504], [6.943, 2.238, 23.007], [8.697, 4.825, 21.914], [5.196, 6.192, 23.391], [5.821, 7.897, 16.503], [5.455, 7.434, 19.286], [5.65, 2.181, 15.823], [3.181, 7.871, 18.142], [10.43, 5.889, 15.178], [6.764, 6.445, 15.106], [1.904, 5.567, 14.398], [7.111, 0.547, 15.619], [1.702, 9.294, 17.223], [9.775, 1.186, 12.164], [6.848, 10.256, 17.806], [6.061, 10.425, 13.924], [3.237, 0.812, 10.524], [5.933, 5.314, 13.094], [10.473, 1.344, 19.272], [5.643, 7.81, 13.501], [9.357, 0.516, 14.435], [8.492, 5.049, 15.903], [3.353, 2.866, 11.054], [5.408, 3.251, 13.864], [5.157, 5.013, 19.9], [1.763, -0.105, 19.674]]}, "notes_on_the_results": {"known_limit": "Where our DFT code holds a lanthanide's 4f shell in the core, it uses pslibrary's PAW files with an added f projector. That projector was set by agreement with VASP, so a repeat in VASP isn't wholly independent. "}, "run_times": ["melt and quench of 2 cells with the learned potential PET-MAD, 64 runs (164 atoms): 2,441 to 5,552 s each on 4 vCPUs (AMD EPYC, Intel Xeon).", "r²SCAN relaxation in our DFT code, 128 runs (164 atoms): 108 to 2,228 s each on 16 vCPUs (AMD EPYC, Intel Xeon).", "HSE06 single point in our DFT code, 4 runs (164 atoms): 458 to 1,429 s each on 16 vCPUs (AMD EPYC, Intel Xeon)."]}